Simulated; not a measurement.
{"formula": "NiU3O10", "space_group": "P-1", "property": "band gap", "method": {"name": "HSE06, without phonons or spin–orbit coupling, but for the values that name the coupling", "program": "dft", "known_error": "In our tests on 44 magnetic insulators of 3d metals, HSE06 missed the measured gap, mostly an edge of absorption, by 0.7 eV on average, and was usually too wide."}, "notes": ["Whether the gap is direct is judged in the zone of the magnetic cell, which is twice as large as the crystal's primitive cell and folds its bands.", "Excitations within a partly filled d shell can absorb light far below this gap.", "That is with the moments along c, and is only an estimate, since a magnet's band edges may be other states in the two methods.", "The remaining notes are on the crystal's structure and ground state.", "r²SCAN+U can choose the wrong magnetic order, or give one to a crystal that really has none."], "values": {"band_gap_eV": 3.41, "gap_type": "direct", "least_direct_gap_eV": 3.41, "band_gap_with_spin_orbit_eV": 3.08, "sizes_of_the_largest_moments_within_atomic_spheres_μB": {"Ni": 1.71}}, "structure": {"cell": {"a": 5.497, "b": 5.554, "c": 7.569, "alpha": 70.76, "beta": 70.64, "gamma": 73.11}, "sites": [["Ni", "1a", 0, 0, 0], ["U", "1b", 0, 0, 0.5], ["U", "2i", 0.4717, 0.5526, 0.2265], ["O", "2i", 0.0881, 0.9196, 0.2524], ["O", "2i", 0.2265, 0.3334, 0.3513], ["O", "2i", 0.2869, 0.2356, 0.8715], ["O", "2i", 0.3088, 0.69, 0.9628], ["O", "2i", 0.3212, 0.7153, 0.531]], "relaxed_in": "r²SCAN+U (U = 2.4 eV on Ni and 1 eV on uranium)", "starting_structure": "a calculated one from the Open Quantum Materials Database"}, "ground_state": {"method": "r²SCAN+U", "program": "dft", "energy_above_hull_meV_per_atom": 0, "band_gap_eV": 2.13, "band_gap_with_spin_orbit_eV": 1.8, "magnetic_order": "antiferromagnetic"}, "notes_on_the_results": {"notes": ["The gap with spin–orbit coupling is HSE06's, less the 0.33 eV that the coupling takes from the gap in r²SCAN+U on this structure."]}, "run_times": {"this_property": ["HSE06 single point with band energies (28 atoms, 24 k-points, bands at 5 k-points, spin-polarised): 12 min on 16 vCPUs (AMD EPYC)."]}}